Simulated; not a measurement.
{"material": "amorphous SiO₂/largely crystalline HfO₂ with an oxide layer of 75% Ba and 25% La", "family": "dipole layers between amorphous silica and largely crystalline hafnia", "design": {"dopant": "Ba", "codopant": "La", "share": 25}, "added_cations_1e14_per_cm2": {"Ba": 5.44, "La": 1.81}, "method": "Learned potentials made this structure. NEP89 quenched the two films, and PET-MAD relaxed them, and then, with every mass set to 25 u, melted the middle of the stack at 5000 K, held it at 3200 K for 4.5 ps, cooled it to 1400 K in 9 ps and then to 100 K, and relaxed it. r²SCAN at 500 eV (PAW, Γ point, dipole correction) then relaxed it for up to 12 steps, towards 0.12 eV/Å. Atoms tagged 0 stayed where the potentials put them, and those tagged 2 moved as one body. The undoped stacks' and crystalline oxides' values were calculated beforehand in the DFT code, with the same PAW files. A threshold shift is the vacuum step of a blank, which is the same stack with a layer of HfO₂, less this stack's.", "check_against_measurements": "This method missed its check: for six elements, differences between mean shifts were 0.32 V off, where 0.25 was allowed and predicting no change gives 0.44. That supports a large change's direction, and not its size. The other quantities are unchecked. No measured shift was compared for Ba.", "limits": "There is no silicon channel, gate metal or fixed charge, and the layer was put at the interface by hand. The potentials have no explicit long-range electrostatics. PET-MAD's energies favour large dipoles more than r²SCAN's do, so it probably exaggerates differences between layers. The slab's free faces can set its gap. The melt's height is fixed by an assumed volume for each oxide, which the added thickness mostly repeats.", "note": "This is one small glass. Its step scatters from glass to glass by 0.6 to 1.2 V, depending on the layer, so only the mean of many is a prediction. A state's shares are as the DFT code divides it among the atoms, and another division would give other shares.", "zero_of_the_shifts": "The blank only adds HfO₂ to HfO₂, which should shift nothing, yet its vacuum step lies 0.26 ± 0.05 V from that of the stack with no layer, for an unknown cause. So the zero of these shifts is unsure by about that much, and those from the blank were mostly more negative than the measured ones.", "threshold_shift_of_all_cells_V": {"mean": -1.266, "standard_error": 0.076, "cells": 128, "mean_from_the_stack_with_no_layer": -1.001}, "r2SCAN": {"vacuum_step_hafnia_less_silica_eV": -0.873, "slab_gap_eV": 4.229, "highest_filled_state_shares": {"O": 0.92, "Si": 0.03, "Hf": 0.0, "La": 0.01, "Ba": 0.04}, "lowest_empty_state_shares": {"O": 0.53, "Si": 0.02, "Hf": 0.25, "La": 0.08, "Ba": 0.12}, "threshold_shift_V": -0.671, "largest_force_left_eV_per_angstrom": 0.087, "dopants": {"Ba": {"effective_coordination_number": 5.46, "oxygen_bond_angstrom": 2.673, "share_of_its_oxygens_on_Si": 0.66, "share_of_its_oxygens_on_Hf": 0.38}, "La": {"effective_coordination_number": 4.89, "oxygen_bond_angstrom": 2.391, "share_of_its_oxygens_on_Si": 0.64, "share_of_its_oxygens_on_Hf": 0.36}}, "Si_O_Si_bridges": 40, "oxygens_on_one_Si": 16, "O_O_bonds": 0}, "structure_from_the_learned_potentials": {"cell_angstrom": [10.5, 10.5, 30.0], "elements": "O Si Si Si O O O Si O O O O O O O Si O O Si Si O O Si O O Si O O Si O Si O Si O Si O O O Si O O O O O Si Si O O O Si O O O O Si O O Si O O O O O Si O Si O Si Si Si O O O O O Hf O Hf O O Hf Hf Hf Hf Hf O O O Hf O O O O Hf O Hf O O O O O O O O O O O O O Hf O Hf Hf O Hf Hf O O O O Hf Hf O O O Hf O O Hf O Hf Hf Hf O O O Hf O O O O Hf O O O La Ba Ba O Ba O Ba O O Ba O Ba O O La O", "tags": "11101010011010101100010010001110100001111110111101101010100001010011101011112111111121212122222122121222122212212221111121112221112222112212212111111111111111111", "positions_angstrom": [[10.008, 1.263, 12.188], [7.069, 9.253, 10.7], [1.738, 9.7, 10.755], [6.634, 8.382, 7.623], [3.227, 9.492, 11.358], [3.826, 2.789, 8.938], [10.43, 0.468, 15.662], [9.465, 2.589, 8.391], [0.504, 2.255, 7.927], [7.747, 5.928, 13.492], [10.378, 7.164, 11.116], [0.215, 10.23, 7.885], [8.548, 9.92, 10.966], [9.564, 5.928, 6.204], [5.841, 10.167, 11.244], [0.152, 10.073, 6.249], [10.321, 3.844, 12.184], [5.235, 3.417, 10.975], [8.408, 1.641, 5.954], [4.251, 2.934, 7.399], [5.741, 6.997, 7.625], [1.624, 8.532, 9.65], [5.97, 5.375, 7.546], [7.142, 5.053, 6.482], [7.155, 7.869, 11.558], [5.689, 0.572, 6.216], [8.088, 7.968, 7.08], [10.138, 7.206, 8.514], [9.4, 2.65, 11.649], [2.655, 5.85, 12.072], [5.485, 4.889, 10.346], [8.391, 1.663, 7.589], [3.857, 2.684, 10.534], [6.766, 9.087, 9.066], [2.854, 0.858, 6.262], [1.548, 0.157, 5.59], [4.211, 0.313, 5.546], [1.414, 0.661, 10.085], [0.679, 7.213, 9.773], [7.539, 4.076, 16.328], [4.101, 5.542, 9.851], [9.088, 9.858, 13.622], [2.567, 3.623, 10.871], [4.683, 4.481, 7.099], [9.652, 10.195, 12.151], [4.199, 2.801, 16.215], [5.451, 7.369, 13.629], [9.408, 2.523, 9.98], [3.076, 2.492, 6.337], [6.54, 4.162, 17.539], [1.55, 5.826, 9.57], [6.43, 4.784, 8.982], [6.138, 5.638, 11.587], [9.149, 4.119, 7.995], [6.61, 6.788, 12.721], [2.651, 0.53, 7.872], [4.441, 10.184, 13.573], [9.586, 7.378, 6.981], [9.504, 0.503, 5.556], [8.792, 3.213, 5.556], [6.974, 1.133, 5.366], [3.84, 1.403, 11.49], [6.045, 9.573, 6.711], [4.425, 10.443, 12.021], [5.433, 1.809, 7.253], [8.686, 4.574, 6.501], [7.863, 2.988, 11.963], [8.959, 0.425, 14.937], [2.66, 5.279, 10.609], [1.196, 0.878, 8.506], [8.258, 1.815, 14.59], [10.424, 8.464, 6.084], [10.045, 5.488, 18.905], [6.496, 7.968, 18.968], [1.276, 2.803, 20.99], [8.367, 6.76, 19.136], [10.085, 1.35, 22.819], [2.965, 4.005, 20.489], [4.867, 8.024, 20.954], [8.254, 2.734, 20.972], [4.939, 1.598, 19.117], [10.082, 4.049, 20.454], [10.126, 9.464, 20.495], [6.581, 9.338, 20.46], [6.585, 5.128, 24.208], [2.946, 5.372, 18.819], [4.836, 9.08, 24.572], [5.045, 2.688, 20.926], [4.836, 7.712, 23.102], [4.535, 10.479, 20.189], [3.08, 3.878, 22.622], [6.585, 6.596, 22.813], [10.088, 3.878, 22.625], [10.084, 5.127, 24.21], [3.083, 1.349, 22.816], [8.359, 1.415, 19.37], [4.832, 3.831, 24.572], [1.337, 9.077, 24.574], [8.26, 5.279, 20.648], [10.084, 6.597, 22.817], [1.406, 10.403, 20.128], [1.337, 3.83, 24.584], [1.334, 1.02, 24.634], [8.335, 1.024, 24.633], [2.676, 3.41, 16.333], [8.331, 6.275, 24.631], [6.592, 3.876, 22.624], [4.836, 1.022, 24.626], [4.846, 5.264, 20.503], [4.835, 2.462, 23.101], [6.592, 9.126, 22.619], [2.914, 5.585, 16.682], [1.334, 7.712, 23.099], [1.334, 6.274, 24.632], [8.335, 7.714, 23.1], [1.27, 6.664, 19.274], [6.662, 0.35, 18.979], [10.133, 8.023, 19.083], [9.778, 2.808, 18.875], [1.284, 7.966, 21.012], [10.085, 10.374, 24.205], [2.968, 9.274, 20.574], [1.292, 6.714, 17.189], [6.676, 2.953, 18.739], [3.086, 6.598, 22.817], [6.587, 10.377, 24.204], [10.087, 9.126, 22.618], [8.379, 0.047, 20.868], [6.574, 4.193, 20.581], [8.274, 8.023, 20.858], [1.334, 2.465, 23.108], [8.337, 2.466, 23.106], [3.084, 10.373, 24.204], [8.34, 3.832, 24.583], [6.635, 5.422, 18.589], [1.308, 5.246, 20.718], [3.084, 5.126, 24.208], [6.588, 1.348, 22.814], [9.663, 0.039, 18.667], [4.836, 6.274, 24.634], [8.338, 9.08, 24.575], [4.752, 6.808, 19.096], [3.084, 9.125, 22.617], [3.029, 7.982, 19.066], [8.08, 9.967, 15.947], [9.932, 8.931, 16.897], [8.79, 5.446, 10.735], [2.818, 7.767, 13.512], [4.706, 2.838, 14.698], [5.772, 9.077, 15.647], [2.172, 5.72, 14.894], [1.241, 1.562, 17.886], [4.985, 4.042, 17.052], [4.439, 6.833, 17.038], [9.708, 5.342, 15.882], [3.214, 2.6, 19.114], [2.07, 3.587, 13.489], [4.492, 1.431, 17.067], [0.656, 9.544, 11.961], [6.876, 3.478, 13.902], [8.549, 7.134, 17.137]]}, "structure_after_r2SCAN": {"cell_angstrom": [10.5, 10.5, 30.0], "elements": "O Si Si Si O O O Si O O O O O O O Si O O Si Si O O Si O O Si O O Si O Si O Si O Si O O O Si O O O O O Si Si O O O Si O O O O Si O O Si O O O O O Si O Si O Si Si Si O O O O O Hf O Hf O O Hf Hf Hf Hf Hf O O O Hf O O O O Hf O Hf O O O O O O O O O O O O O Hf O Hf Hf O Hf Hf O O O O Hf Hf O O O Hf O O Hf O Hf Hf Hf O O O Hf O O O O Hf O O O La Ba Ba O Ba O Ba O O Ba O Ba O O La O", "tags": "11101010011010101100010010001110100001111110111101101010100001010011101011112111111121212122222122121222122212212221111121112221112222112212212111111111111111111", "positions_angstrom": [[9.828, 1.469, 12.231], [6.975, 9.357, 10.686], [1.594, 9.811, 10.81], [6.634, 8.382, 7.623], [3.069, 9.609, 11.437], [3.826, 2.789, 8.938], [10.036, 0.736, 15.582], [9.465, 2.589, 8.391], [0.504, 2.255, 7.927], [7.583, 6.049, 13.483], [10.421, 7.226, 11.148], [0.215, 10.23, 7.885], [8.422, 10.089, 10.927], [9.564, 5.928, 6.204], [5.694, 10.23, 11.166], [0.152, 10.073, 6.249], [10.096, 4.04, 11.973], [5.116, 3.537, 11.028], [8.408, 1.641, 5.954], [4.251, 2.934, 7.399], [5.741, 6.997, 7.625], [1.54, 8.662, 9.682], [5.97, 5.375, 7.546], [7.142, 5.053, 6.482], [7.091, 8.012, 11.598], [5.689, 0.572, 6.216], [8.088, 7.968, 7.08], [10.138, 7.206, 8.514], [9.183, 2.795, 11.57], [2.696, 5.95, 12.018], [5.448, 4.953, 10.316], [8.391, 1.663, 7.589], [3.767, 2.768, 10.534], [6.766, 9.087, 9.066], [2.854, 0.858, 6.262], [1.548, 0.157, 5.59], [4.211, 0.313, 5.546], [1.35, 0.759, 10.097], [0.674, 7.29, 9.776], [6.781, 4.389, 16.145], [4.086, 5.589, 9.761], [8.785, 10.097, 13.574], [2.481, 3.727, 10.794], [4.683, 4.481, 7.099], [9.47, 10.401, 12.146], [3.523, 3.144, 16.049], [5.277, 7.444, 13.575], [9.295, 2.478, 9.953], [3.076, 2.492, 6.337], [5.784, 4.53, 17.355], [1.58, 5.955, 9.519], [6.43, 4.784, 8.982], [6.063, 5.784, 11.517], [9.149, 4.119, 7.995], [6.472, 6.918, 12.692], [2.651, 0.53, 7.872], [4.407, 10.316, 13.569], [9.586, 7.378, 6.981], [9.504, 0.503, 5.556], [8.792, 3.213, 5.556], [6.974, 1.133, 5.366], [3.76, 1.493, 11.482], [6.045, 9.573, 6.711], [4.326, 10.538, 12.02], [5.433, 1.809, 7.253], [8.686, 4.574, 6.501], [7.65, 3.157, 11.843], [8.589, 0.74, 14.82], [2.661, 5.376, 10.558], [1.196, 0.878, 8.506], [7.988, 2.172, 14.454], [10.424, 8.464, 6.084], [9.251, 5.862, 18.722], [5.682, 8.365, 18.754], [0.476, 3.186, 20.791], [7.587, 7.147, 18.938], [9.274, 1.759, 22.633], [2.181, 4.381, 20.316], [4.066, 8.403, 20.765], [7.458, 3.123, 20.784], [4.165, 1.981, 18.957], [9.275, 4.425, 20.264], [9.328, 9.854, 20.308], [5.779, 9.728, 20.268], [5.774, 5.538, 24.021], [2.178, 5.751, 18.675], [4.025, 9.49, 24.386], [4.248, 3.084, 20.752], [4.025, 8.122, 22.915], [3.748, 10.854, 20.013], [2.27, 4.287, 22.435], [5.774, 7.006, 22.627], [9.277, 4.287, 22.438], [9.273, 5.536, 24.024], [2.272, 1.758, 22.63], [7.584, 1.773, 19.18], [4.021, 4.241, 24.386], [0.526, 9.486, 24.387], [7.464, 5.684, 20.467], [9.273, 7.006, 22.631], [0.619, 10.789, 19.962], [0.526, 4.24, 24.398], [0.523, 1.429, 24.448], [7.524, 1.433, 24.447], [1.981, 3.717, 16.12], [7.52, 6.684, 24.445], [5.781, 4.285, 22.438], [4.025, 1.431, 24.44], [4.084, 5.658, 20.32], [4.024, 2.872, 22.914], [5.781, 9.535, 22.432], [2.189, 5.888, 16.542], [0.523, 8.121, 22.912], [0.523, 6.683, 24.445], [7.524, 8.123, 22.913], [0.489, 7.025, 19.116], [5.884, 0.722, 18.8], [9.36, 8.376, 18.922], [8.976, 3.192, 18.684], [0.494, 8.352, 20.829], [9.274, 10.783, 24.018], [2.172, 9.659, 20.391], [0.537, 7.035, 17.023], [5.894, 3.334, 18.557], [2.276, 7.007, 22.631], [5.776, 10.787, 24.017], [9.276, 9.536, 22.431], [7.587, 0.444, 20.7], [5.801, 4.577, 20.396], [7.464, 8.421, 20.65], [0.523, 2.874, 22.922], [7.526, 2.876, 22.92], [2.273, 10.783, 24.017], [7.529, 4.241, 24.396], [5.89, 5.809, 18.372], [0.51, 5.624, 20.548], [2.273, 5.536, 24.022], [5.778, 1.758, 22.627], [8.895, 0.392, 18.504], [4.026, 6.683, 24.448], [7.527, 9.49, 24.388], [3.954, 7.192, 18.938], [2.273, 9.535, 22.43], [2.23, 8.361, 18.881], [7.618, 10.366, 15.798], [9.394, 9.202, 16.738], [8.684, 5.658, 10.667], [2.678, 7.895, 13.486], [4.133, 3.154, 14.566], [5.514, 9.035, 15.737], [1.532, 6.043, 14.736], [0.49, 1.946, 17.762], [4.22, 4.438, 16.881], [3.669, 7.182, 16.855], [9.031, 5.609, 15.728], [2.453, 3.006, 18.935], [1.664, 3.85, 13.372], [3.769, 1.807, 16.938], [0.462, 9.714, 11.981], [6.404, 3.597, 13.715], [7.776, 7.557, 16.929]]}, "run_times": ["melt and quench of 2 cells with the learned potential PET-MAD, 64 runs (161 atoms): 2,527 to 5,559 s each on 4 vCPUs (AMD EPYC, Intel Xeon).", "r²SCAN relaxation, 128 runs (161 atoms): 138 to 1,475 s each on 16 vCPUs (AMD EPYC, Intel Xeon).", "HSE06 single point, 4 runs (161 atoms): 414 to 770 s each on 16 vCPUs (AMD EPYC, Intel Xeon)."]}